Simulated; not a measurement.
{"material": "amorphous Ga₂₉As₂₁Ge₁₁Se₃₉", "nominal_atomic_percent": {"As": 21.0, "Ga": 29.0, "Ge": 11.0, "Se": 39.0}, "how_its_cells_were_made": "A learned potential (a NEP) cooled 6 melts of about 100 atoms (starting temperature 1200 K) at 0.7 K/ps, under 0.3 GPa, and another, PET-MAD, annealed them. VASP, in r²SCAN+rVV10 without spin, then relaxed each glass's atoms and volume at 0 K. The melts were cooled under a load, which was chosen to bring six trial glasses near their measured densities. So fast a quench leaves more disorder than a real glass has, and the composition may really crystallise or unmix.", "cell": "Number 2 of 6. One cell's values scatter about the glass's.", "atoms_in_the_cell": {"As": 21, "Ga": 29, "Ge": 11, "Se": 39}, "structure": {"method": "A learned potential's quench, last relaxed in r²SCAN+rVV10 by our DFT code.", "cubic_cell_side_angstrom": 13.8, "positions_angstrom": {"As": [[13.15, 5.97, 7.3], [13.52, 1.68, 2.07], [8.18, 0.76, 9.02], [2.23, 5.18, 4.54], [7.13, 2.95, 5.51], [0.75, 7.07, 4.04], [12.96, 3.75, 3.26], [4.7, 5.28, 7.62], [10.99, 4.23, 1.77], [10.08, 4.05, 8.42], [1.07, 10.36, 3.53], [8.49, 11.74, 0.54], [2.56, 8.53, 3.27], [6.9, 2.75, 9.51], [12.01, 2.58, 5.22], [6.96, 6.23, 7.54], [4.76, 3.25, 6.12], [10.86, 8.96, 2.31], [10.43, 1.59, 8.3], [12.62, 5.25, 0.31], [13.34, 4.76, 9.47]], "Ga": [[5.61, 3.2, 0.9], [3.21, 2.69, 12.04], [4.65, 6.14, 12.03], [11.12, 9.85, 8.29], [2.44, 5.1, 0.84], [3.58, 8.8, 5.52], [13.1, 13.32, 3.24], [4.03, 6.48, 5.64], [1.35, 12.73, 4.39], [7.55, 4.97, 4.21], [10.37, 11.37, 2.03], [12.53, 7.4, 13.06], [6.85, 13.04, 7.53], [4.76, 13.18, 13.65], [4.81, 12.11, 9.67], [10.46, 7.09, 10.82], [6.65, 10.73, 1.86], [7.56, 6.68, 9.86], [1.42, 10.65, 8.42], [0.12, 10.02, 5.7], [6.53, 10.79, 4.32], [4.89, 2.1, 8.3], [6.17, 6.69, 1.7], [2.05, 4.75, 9.07], [10.2, 8.42, 4.58], [12.37, 12.49, 10.21], [9.45, 11.76, 5.87], [13.16, 9.83, 1.9], [2.26, 1.41, 1.88]], "Ge": [[1.23, 4.55, 6.66], [4.26, 8.29, 9.24], [7.91, 12.86, 11.03], [0.54, 6.33, 1.71], [10.87, 0.92, 12.28], [11.86, 2.22, 10.39], [9.65, 7.34, 0.72], [8.3, 0.3, 0.85], [7.82, 3.97, 7.62], [11.39, 1.96, 0.79], [11.27, 4.65, 6.38]], "Se": [[1.47, 4.1, 12.71], [8.84, 5.5, 11.51], [11.18, 12.01, 4.25], [4.09, 6.91, 0.44], [5.44, 13.74, 11.37], [5.43, 3.75, 12.31], [13.67, 0.56, 9.96], [6.03, 0.85, 1.48], [8.36, 9.57, 5.66], [5.99, 8.02, 11.14], [6.14, 6.93, 4.11], [2.84, 2.48, 9.63], [2.66, 0.62, 13.37], [11.93, 8.8, 6.26], [8.52, 1.49, 12.59], [7.52, 13.05, 5.2], [12.89, 6.88, 10.62], [9.64, 7.97, 8.78], [13.11, 10.22, 9.76], [0.23, 2.32, 6.46], [10.77, 12.32, 11.91], [4.46, 13.56, 7.74], [7.39, 8.52, 0.76], [12.6, 12.1, 1.09], [9.8, 1.16, 2.46], [4.58, 10.9, 5.68], [4.55, 11.03, 0.7], [2.76, 6.66, 10.58], [7.46, 4.6, 1.63], [0.66, 8.45, 0.29], [3.05, 10.53, 10.23], [10.31, 12.07, 8.1], [3.62, 3.48, 2.22], [0.56, 12.25, 6.76], [9.97, 5.89, 4.59], [6.9, 11.1, 9.03], [10.6, 8.8, 12.63], [1.62, 8.65, 7.13], [3.21, 0.17, 3.7]]}}, "density": {"method": "The volume that VASP's r²SCAN+rVV10 gave after the learned potential's quench.", "known_error": "It was about 4% under the measured density in 32 chalcogenide glasses and films.", "g_per_cm3": 4.72}, "thermal_conductivity": {"method": "Calculated by the harmonic theory of Allen and Feldman, in r²SCAN+rVV10 without spin, by our plane-wave PAW DFT code. That relaxed the cell's atoms again at its volume, to 0.003 eV/Å, and found its force constants by perturbation theory, at 420 eV and Γ. They were interpolated to 4×4×4 wavevectors, with the long-ranged forces of the Born charges. A mode's diffusivity sums its couplings to the others by the heat flux, and we gave that sum's delta function a Gaussian's standard deviation of 0.51 meV, which is four spacings of the lower half of the modes. The modes have Bose–Einstein statistics, and the structure is frozen at every temperature. Anharmonicity, the long free paths of sound waves, any electrons' heat and a film's interfaces are left out.", "known_error": "It usually reads low, and it failed its check on changes. For about 35 chalcogenide glasses and films at room temperature, it gave a median of about 0.75 of the measured value, and 0.6 to 1.15 for eight in ten. Most bulk selenides read about 0.7, as did Ge₂Sb₂Te₅, the best-measured film, while one laboratory's films and two Te-rich glasses mostly read high. It followed the changes among bulk Ge–Ga–Se glasses, but among like tellurides it did worse than assuming none. Other temperatures are unchecked, and many such glasses soften or crystallise below 600 K.", "at_300_k_w_per_m_k": 0.212, "along_x_y_and_z_at_300_k_w_per_m_k": [0.225, 0.197, 0.216], "by_temperature_w_per_m_k": {"100 K": 0.183, "150 K": 0.199, "200 K": 0.206, "250 K": 0.21, "300 K": 0.212, "400 K": 0.214, "500 K": 0.216, "600 K": 0.216}}, "dielectric_response": {"method": "Perturbation theory in r²SCAN+rVV10 by our DFT code, on one shifted k-point, with the ions' part from the harmonic modes at Γ. One soft mode can dominate that part in a cell.", "known_error": "These weren't checked against measurements, and defect levels in a quenched cell's gap can inflate them. In 99 chalcogenide cells the electronic constant was a median 6% above that of a method in VASP, and the static one 9%. In this cell, the program warned that the k-points may be too few for this response.", "electronic_dielectric_constant": 8.92, "static_dielectric_constant": 14.1, "mean_born_charges_e": {"As": -0.62, "Ga": 2.36, "Ge": 1.8, "Se": -1.93}}, "run_times": ["r²SCAN+rVV10 relaxation, perturbation theory with a field and Allen–Feldman sums in our DFT code (100 atoms): 2,853 s on 16 vCPUs (AMD EPYC)."]}